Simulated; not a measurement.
{"material": "monolayer WSSe (Se side down) on NbC(100)", "family": "contacts to monolayer semiconductors", "design": {"channel": "Se-down-WSSe", "contact": "NbC", "face": null}, "system": "monolayer WSSe (Se side down) on NbC(100)", "channel": "WSSe (Se side down)", "contact": "NbC", "contact_structure": "rock salt", "contact_face": "(100)", "method": "One unstrained sheet on a slab of the contact, relaxed in r²SCAN+rVV10 by our DFT code, with 0.1 eV of Gaussian smearing, from a structure that the learned potential PET-MAD had chosen and relaxed. The free sheet's HSE06 band edges, with spin–orbit shifts from r²SCAN in VASP, are placed by the electrostatic potential at the sheet's innermost atoms. The values are the cells' weighted mean.", "check_against_measurements": {"summary": "Against published spectra of 18 monolayers on clean conductors (such as those of Bruix et al.), hole barriers were 0.20 eV off (root mean square, and 0.64 at worst), and the change from one channel to another 0.13 eV off, while three monolayer transistors' electron barriers (Xing et al. and Liu et al.) were 0.16 to 0.63 eV under the calculated ones. The change from one contact to another is much less sure: in those spectra it was 0.23 eV off, no better than predicting no change (0.20), and in devices, mostly of thicker flakes that were calculated as one sheet, it was 0.34 eV off against 0.42, a gain that rests on one laboratory's series, with only 5 of 14 large calculated changes measured at half their size or more. One more measured contact gave no result, as its relaxation didn't settle. A later comparison, with one spectrum each of MoSSe, WSSe, PtTe₂, phosphorene, arsenene and PbI₂ (such as that of Sakano et al.), was worse: their hole barriers were 0.38 eV off (0.73 for phosphorene), and a change of channel 0.41 eV, against 0.73 for predicting none. Beyond those, only the dichalcogenides of Mo and W, PtSe₂, InSe and GaSe were compared. The other properties, the metallic compounds and most of the other contacts weren't.", "properties": {"electron barrier": {"bar": "missed, with an error of 0.23 eV in a change of contact in spectra, against 0.20 for predicting no change, though it met the bar in devices and, over all the spectra, for a change of channel", "least_change_taken_as_resolved": "0.45 eV"}, "hole barrier": {"bar": "missed, with an error of 0.23 eV in a change of contact in spectra, against 0.20 for predicting no change, though it met the bar in devices and, over all the spectra, for a change of channel", "least_change_taken_as_resolved": "0.45 eV"}}, "failed": {"a barrier's change between two contacts, against spectra": "an error in a change of 0.23 eV, against a bar of 0.40 and 0.20 for predicting no change, though it beat that against devices"}}, "limits": "This is an ideal, clean and static contact to an undoped sheet, unlike a metal that is evaporated straight onto one. The free sheet's edges are moved rigidly, which leaves out the contact's screening of the gap and the mixing of their states. Barriers read from transistors can be far lower. Only pure Fe, Co and Ni have spin, and no charge density wave is looked for, though a contact's free top layer can relax into one. The sheet can shift one thin slab's work function by up to about 0.3 eV.", "notes": ["its edges are moved with the potential at its middle, so once carriers enter a band that lies on one side, the barriers can be off by about 0.3 eV"], "definitions": "The electron barrier is the sheet's conduction edge less the Fermi level, and the hole barrier the Fermi level less its valence edge. The spacing is between the two facing planes of atoms. The work of separation parts the two without letting either relax.", "free_sheet": {"structure": "Janus 2H", "lattice_A": [3.233, 3.233], "ionisation_energy_eV": 5.216, "electron_affinity_eV": 3.286}, "values": {"electron_barrier_eV": 0.445, "hole_barrier_eV": 1.485, "work_function_of_slab_underside_eV": 3.731, "vacuum_level_change_on_adding_sheet_eV": 0.731, "rigid_work_of_separation_J_per_m2": 0.582, "spacing_between_outer_planes_A": 3.144}, "cells": [{"contact_thickness": "4 planes", "contact_strains": [0.0218, 0.0113], "area_A2": 72.42, "weight": 0.5, "values": {"electron_barrier_eV": 0.429, "hole_barrier_eV": 1.501, "work_function_of_slab_underside_eV": 3.688, "vacuum_level_change_on_adding_sheet_eV": 0.759, "rigid_work_of_separation_J_per_m2": 0.562, "spacing_between_outer_planes_A": 3.169}, "largest_force_eV_per_A": 0.034, "structure_from_learned_potential": {"cell_A": [[3.233, 0.0, 0.0], [0.0, 22.399, 0.0], [0.0, 0.0, 27.385]], "symbols": ["W", "S", "Se", "W", "S", "Se", "W", "S", "Se", "W", "S", "Se", "W", "S", "Se", "W", "S", "Se", "W", "S", "Se", "W", "S", "Se", "Nb", "Nb", "Nb", "Nb", "Nb", "Nb", "Nb", "C", "C", "C", "C", "C", "C", "C", "Nb", "Nb", "Nb", "Nb", "Nb", "Nb", "Nb", "C", "C", "C", "C", "C", "C", "C", "Nb", "Nb", "Nb", "Nb", "Nb", "Nb", "Nb", "C", "C", "C", "C", "C", "C", "C", "Nb", "Nb", "Nb", "Nb", "Nb", "Nb", "Nb", "C", "C", "C", "C", "C", "C", "C"], "positions_A": [[2.519, 0.076, 18.751], [2.528, 1.89, 20.357], [2.536, 1.994, 17.127], [4.146, 2.868, 18.849], [4.142, 4.741, 20.384], [4.139, 4.723, 17.156], [2.525, 5.663, 18.838], [2.529, 7.586, 20.3], [2.538, 7.456, 17.068], [4.146, 8.454, 18.722], [4.139, 10.393, 20.161], [4.13, 10.233, 16.934], [2.522, 11.254, 18.58], [2.53, 13.166, 20.049], [2.544, 13.068, 16.816], [4.147, 14.058, 18.488], [4.134, 15.922, 20.025], [4.12, 15.939, 16.799], [2.515, 16.872, 18.5], [2.528, 18.685, 20.099], [2.54, 18.806, 16.867], [4.147, 19.676, 18.603], [4.137, 21.466, 20.236], [4.13, 21.627, 17.012], [-0.03, 19.195, 13.606], [0.033, 15.999, 13.604], [-0.031, 12.805, 13.608], [0.02, 9.606, 13.602], [-0.01, 6.406, 13.604], [-0.008, 3.197, 13.604], [0.019, -0.004, 13.602], [1.62, 20.789, 13.793], [1.613, 17.595, 13.783], [1.614, 14.4, 13.779], [1.619, 11.206, 13.785], [1.608, 8.006, 13.797], [1.62, 4.8, 13.8], [1.609, 1.592, 13.802], [1.616, 20.799, 11.469], [1.616, 17.599, 11.469], [1.616, 14.399, 11.469], [1.616, 11.199, 11.469], [1.616, 8.0, 11.469], [1.616, 4.8, 11.469], [1.616, 1.6, 11.469], [0.0, 0.0, 11.551], [0.0, 19.199, 11.551], [0.0, 15.999, 11.551], [0.0, 12.799, 11.551], [0.0, 9.6, 11.551], [0.0, 6.4, 11.551], [0.0, 3.2, 11.551], [0.0, 0.0, 9.336], [0.0, 19.199, 9.336], [0.0, 15.999, 9.336], [0.0, 12.799, 9.336], [0.0, 9.6, 9.336], [0.0, 6.4, 9.336], [0.0, 3.2, 9.336], [1.616, 1.6, 9.242], [1.616, 20.799, 9.242], [1.616, 17.599, 9.242], [1.616, 14.399, 9.242], [1.616, 11.199, 9.242], [1.616, 8.0, 9.242], [1.616, 4.8, 9.242], [1.616, 1.6, 7.198], [1.616, 20.799, 7.198], [1.616, 17.599, 7.198], [1.616, 14.399, 7.198], [1.616, 11.199, 7.198], [1.616, 8.0, 7.198], [1.616, 4.8, 7.198], [0.0, 3.2, 7.0], [0.0, 0.0, 7.0], [0.0, 19.199, 7.0], [0.0, 15.999, 7.0], [0.0, 12.799, 7.0], [0.0, 9.6, 7.0], [0.0, 6.4, 7.0]]}, "structure_after_dft": {"cell_A": [[3.233, 0.0, 0.0], [0.0, 22.399, 0.0], [0.0, 0.0, 27.385]], "symbols": ["W", "S", "Se", "W", "S", "Se", "W", "S", "Se", "W", "S", "Se", "W", "S", "Se", "W", "S", "Se", "W", "S", "Se", "W", "S", "Se", "Nb", "Nb", "Nb", "Nb", "Nb", "Nb", "Nb", "C", "C", "C", "C", "C", "C", "C", "Nb", "Nb", "Nb", "Nb", "Nb", "Nb", "Nb", "C", "C", "C", "C", "C", "C", "C", "Nb", "Nb", "Nb", "Nb", "Nb", "Nb", "Nb", "C", "C", "C", "C", "C", "C", "C", "Nb", "Nb", "Nb", "Nb", "Nb", "Nb", "Nb", "C", "C", "C", "C", "C", "C", "C"], "positions_A": [[2.514, 0.079, 18.686], [2.524, 1.879, 20.306], [2.529, 2.01, 17.074], [4.141, 2.868, 18.81], [4.135, 4.742, 20.341], [4.13, 4.719, 17.11], [2.519, 5.662, 18.797], [2.523, 7.599, 20.232], [2.531, 7.434, 17.002], [4.138, 8.452, 18.65], [4.128, 10.409, 20.054], [4.113, 10.206, 16.829], [2.512, 11.25, 18.47], [2.53, 13.178, 19.909], [2.548, 13.054, 16.687], [4.145, 14.062, 18.354], [4.122, 15.927, 19.881], [4.1, 15.949, 16.66], [2.504, 16.883, 18.37], [2.53, 18.679, 19.977], [2.546, 18.834, 16.749], [4.148, 19.687, 18.5], [4.131, 21.452, 20.153], [4.121, 21.658, 16.926], [-0.044, 19.192, 13.655], [0.052, 15.997, 13.65], [-0.046, 12.803, 13.655], [0.03, 9.606, 13.648], [-0.01, 6.405, 13.646], [-0.01, 3.198, 13.644], [0.027, -0.007, 13.645], [1.62, 20.792, 13.773], [1.616, 17.594, 13.764], [1.616, 14.399, 13.762], [1.621, 11.204, 13.766], [1.611, 8.005, 13.776], [1.623, 4.802, 13.78], [1.611, 1.596, 13.781], [1.616, 20.799, 11.5], [1.616, 17.599, 11.5], [1.616, 14.399, 11.5], [1.616, 11.199, 11.5], [1.616, 8.0, 11.5], [1.616, 4.8, 11.5], [1.616, 1.6, 11.5], [0.0, 0.0, 11.602], [0.0, 19.199, 11.602], [0.0, 15.999, 11.602], [0.0, 12.799, 11.602], [0.0, 9.6, 11.602], [0.0, 6.4, 11.602], [0.0, 3.2, 11.602], [0.0, 0.0, 9.39], [0.0, 19.199, 9.39], [0.0, 15.999, 9.39], [0.0, 12.799, 9.39], [0.0, 9.6, 9.39], [0.0, 6.4, 9.39], [0.0, 3.2, 9.39], [1.616, 1.6, 9.272], [1.616, 20.799, 9.272], [1.616, 17.599, 9.272], [1.616, 14.399, 9.272], [1.616, 11.199, 9.272], [1.616, 8.0, 9.272], [1.616, 4.8, 9.272], [1.616, 1.6, 7.24], [1.616, 20.799, 7.24], [1.616, 17.599, 7.24], [1.616, 14.399, 7.24], [1.616, 11.199, 7.24], [1.616, 8.0, 7.24], [1.616, 4.8, 7.24], [0.0, 3.2, 7.085], [0.0, 0.0, 7.085], [0.0, 19.199, 7.085], [0.0, 15.999, 7.085], [0.0, 12.799, 7.085], [0.0, 9.6, 7.085], [0.0, 6.4, 7.085]]}}, {"contact_thickness": "5 planes", "contact_strains": [0.0218, 0.0113], "area_A2": 72.42, "weight": 0.5, "values": {"electron_barrier_eV": 0.46, "hole_barrier_eV": 1.47, "work_function_of_slab_underside_eV": 3.773, "vacuum_level_change_on_adding_sheet_eV": 0.703, "rigid_work_of_separation_J_per_m2": 0.602, "spacing_between_outer_planes_A": 3.118}, "largest_force_eV_per_A": 0.039, "structure_from_learned_potential": {"cell_A": [[3.233, 0.0, 0.0], [0.0, 22.399, 0.0], [0.0, 0.0, 29.626]], "symbols": ["W", "S", "Se", "W", "S", "Se", "W", "S", "Se", "W", "S", "Se", "W", "S", "Se", "W", "S", "Se", "W", "S", "Se", "W", "S", "Se", "Nb", "Nb", "Nb", "Nb", "Nb", "Nb", "Nb", "C", "C", "C", "C", "C", "C", "C", "Nb", "Nb", "Nb", "Nb", "Nb", "Nb", "Nb", "C", "C", "C", "C", "C", "C", "C", "Nb", "Nb", "Nb", "Nb", "Nb", "Nb", "Nb", "C", "C", "C", "C", "C", "C", "C", "Nb", "Nb", "Nb", "Nb", "Nb", "Nb", "Nb", "C", "C", "C", "C", "C", "C", "C", "Nb", "Nb", "Nb", "Nb", "Nb", "Nb", "Nb", "C", "C", "C", "C", "C", "C", "C"], "positions_A": [[2.545, 12.119, 21.085], [2.55, 14.037, 22.554], [2.558, 13.916, 19.321], [4.167, 14.91, 20.978], [4.161, 16.85, 22.415], [4.152, 16.686, 19.189], [2.544, 17.708, 20.833], [2.552, 19.628, 22.293], [2.566, 19.515, 19.059], [4.17, 20.511, 20.727], [4.157, 22.384, 22.254], [4.142, 22.384, 19.03], [2.538, 23.327, 20.725], [2.552, 25.145, 22.316], [2.564, 25.255, 19.082], [4.171, 26.132, 20.816], [4.16, 27.921, 22.45], [4.153, 28.085, 19.226], [2.541, 28.931, 20.966], [2.55, 30.738, 22.582], [2.558, 30.856, 19.351], [4.168, 31.723, 21.078], [4.163, 33.587, 22.626], [4.16, 33.587, 19.398], [-0.031, 19.203, 15.851], [0.017, 16.003, 15.845], [-0.008, 12.804, 15.848], [-0.011, 9.595, 15.847], [0.019, 6.395, 15.845], [-0.031, 3.195, 15.85], [0.031, -0.001, 15.846], [1.612, 20.799, 16.022], [1.618, 17.604, 16.03], [1.608, 14.404, 16.043], [1.62, 11.197, 16.044], [1.608, 7.99, 16.046], [1.618, 4.791, 16.035], [1.612, 1.596, 16.025], [1.616, 20.799, 13.731], [1.616, 17.599, 13.731], [1.616, 14.399, 13.731], [1.616, 11.199, 13.731], [1.616, 8.0, 13.731], [1.616, 4.8, 13.731], [1.616, 1.6, 13.731], [0.0, 0.0, 13.782], [0.0, 19.199, 13.782], [0.0, 15.999, 13.782], [0.0, 12.799, 13.782], [0.0, 9.6, 13.782], [0.0, 6.4, 13.782], [0.0, 3.2, 13.782], [0.0, 0.0, 11.519], [0.0, 19.199, 11.519], [0.0, 15.999, 11.519], [0.0, 12.799, 11.519], [0.0, 9.6, 11.519], [0.0, 6.4, 11.519], [0.0, 3.2, 11.519], [1.616, 1.6, 11.52], [1.616, 20.799, 11.52], [1.616, 17.599, 11.52], [1.616, 14.399, 11.52], [1.616, 11.199, 11.52], [1.616, 8.0, 11.52], [1.616, 4.8, 11.52], [1.616, 1.6, 9.318], [1.616, 20.799, 9.318], [1.616, 17.599, 9.318], [1.616, 14.399, 9.318], [1.616, 11.199, 9.318], [1.616, 8.0, 9.318], [1.616, 4.8, 9.318], [0.0, 3.2, 9.256], [0.0, 0.0, 9.256], [0.0, 19.199, 9.256], [0.0, 15.999, 9.256], [0.0, 12.799, 9.256], [0.0, 9.6, 9.256], [0.0, 6.4, 9.256], [0.0, 3.2, 7.201], [0.0, 0.0, 7.201], [0.0, 19.199, 7.201], [0.0, 15.999, 7.201], [0.0, 12.799, 7.201], [0.0, 9.6, 7.201], [0.0, 6.4, 7.201], [1.616, 4.8, 7.0], [1.616, 1.6, 7.0], [1.616, 20.799, 7.0], [1.616, 17.599, 7.0], [1.616, 14.399, 7.0], [1.616, 11.199, 7.0], [1.616, 8.0, 7.0]]}, "structure_after_dft": {"cell_A": [[3.233, 0.0, 0.0], [0.0, 22.399, 0.0], [0.0, 0.0, 29.626]], "symbols": ["W", "S", "Se", "W", "S", "Se", "W", "S", "Se", "W", "S", "Se", "W", "S", "Se", "W", "S", "Se", "W", "S", "Se", "W", "S", "Se", "Nb", "Nb", "Nb", "Nb", "Nb", "Nb", "Nb", "C", "C", "C", "C", "C", "C", "C", "Nb", "Nb", "Nb", "Nb", "Nb", "Nb", "Nb", "C", "C", "C", "C", "C", "C", "C", "Nb", "Nb", "Nb", "Nb", "Nb", "Nb", "Nb", "C", "C", "C", "C", "C", "C", "C", "Nb", "Nb", "Nb", "Nb", "Nb", "Nb", "Nb", "C", "C", "C", "C", "C", "C", "C", "Nb", "Nb", "Nb", "Nb", "Nb", "Nb", "Nb", "C", "C", "C", "C", "C", "C", "C"], "positions_A": [[2.536, 12.116, 21.041], [2.54, 14.052, 22.481], [2.548, 13.891, 19.25], [4.155, 14.905, 20.899], [4.143, 16.869, 22.293], [4.127, 16.649, 19.069], [2.528, 17.7, 20.703], [2.547, 19.641, 22.124], [2.569, 19.487, 18.902], [4.163, 20.512, 20.561], [4.132, 22.391, 22.071], [4.105, 22.387, 18.854], [2.514, 23.338, 20.554], [2.547, 25.141, 22.153], [2.567, 25.286, 18.926], [4.166, 26.146, 20.674], [4.145, 27.904, 22.335], [4.132, 28.125, 19.109], [2.527, 28.937, 20.875], [2.541, 30.72, 22.513], [2.547, 30.885, 19.282], [4.158, 31.723, 21.028], [4.152, 33.584, 22.578], [4.147, 33.588, 19.347], [-0.075, 19.204, 15.921], [0.046, 16.007, 15.907], [-0.008, 12.805, 15.904], [-0.023, 9.595, 15.904], [0.054, 6.391, 15.906], [-0.078, 3.194, 15.922], [0.092, -0.002, 15.914], [1.615, 20.798, 16.028], [1.627, 17.603, 16.033], [1.605, 14.404, 16.042], [1.631, 11.2, 16.046], [1.605, 7.994, 16.046], [1.625, 4.792, 16.037], [1.616, 1.595, 16.029], [1.616, 20.799, 13.797], [1.616, 17.599, 13.797], [1.616, 14.399, 13.797], [1.616, 11.199, 13.797], [1.616, 8.0, 13.797], [1.616, 4.8, 13.797], [1.616, 1.6, 13.797], [0.0, 0.0, 13.809], [0.0, 19.199, 13.809], [0.0, 15.999, 13.809], [0.0, 12.799, 13.809], [0.0, 9.6, 13.809], [0.0, 6.4, 13.809], [0.0, 3.2, 13.809], [0.0, 0.0, 11.569], [0.0, 19.199, 11.569], [0.0, 15.999, 11.569], [0.0, 12.799, 11.569], [0.0, 9.6, 11.569], [0.0, 6.4, 11.569], [0.0, 3.2, 11.569], [1.616, 1.6, 11.574], [1.616, 20.799, 11.574], [1.616, 17.599, 11.574], [1.616, 14.399, 11.574], [1.616, 11.199, 11.574], [1.616, 8.0, 11.574], [1.616, 4.8, 11.574], [1.616, 1.6, 9.361], [1.616, 20.799, 9.361], [1.616, 17.599, 9.361], [1.616, 14.399, 9.361], [1.616, 11.199, 9.361], [1.616, 8.0, 9.361], [1.616, 4.8, 9.361], [0.0, 3.2, 9.328], [0.0, 0.0, 9.328], [0.0, 19.199, 9.328], [0.0, 15.999, 9.328], [0.0, 12.799, 9.328], [0.0, 9.6, 9.328], [0.0, 6.4, 9.328], [0.0, 3.2, 7.25], [0.0, 0.0, 7.25], [0.0, 19.199, 7.25], [0.0, 15.999, 7.25], [0.0, 12.799, 7.25], [0.0, 9.6, 7.25], [0.0, 6.4, 7.25], [1.616, 4.8, 7.089], [1.616, 1.6, 7.089], [1.616, 20.799, 7.089], [1.616, 17.599, 7.089], [1.616, 14.399, 7.089], [1.616, 11.199, 7.089], [1.616, 8.0, 7.089]]}}], "notes_on_the_results": {"notes": ["the sheet is polar, so its ionisation energy and affinity are those of the side that faces the contact; on the free sheet's far side the vacuum level differs from that side's by +0.71 eV, in r²SCAN"]}, "run_times": ["starting structure from the learned potential PET-MAD, 2 runs (80 to 94 atoms): 53 to 62 s each on 16 vCPUs (AMD EPYC).", "r²SCAN+rVV10 relaxation in our DFT code, 2 runs (80 to 94 atoms): 560 to 576 s each on 16 vCPUs (AMD EPYC).", "r²SCAN+rVV10 single point in our DFT code, 2 runs (80 to 94 atoms): 75 to 90 s each on 60 vCPUs (AMD EPYC, Intel Xeon).", "r²SCAN+rVV10 single points on the whole and its two parts in our DFT code, 2 runs (80 to 94 atoms): 247 to 333 s each on 16 vCPUs (AMD EPYC)."]}